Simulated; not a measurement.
{"film": "TiAl", "face": "γ-TiAl(110)", "precursor": "TiF4", "co_reactants": ["AlCl3", "H2"], "about": "A calculated cycle of thermal atomic layer deposition (ALD), in growth on one face of the film itself, so it says nothing of nucleation on another material. Its values are calculated, and use a measurement only where they say so. The precursor and the process may never have been tried, and volatility wasn't calculated. * marks an adsorbed species, (g) a gas and (s) a solid. Formulas show which atoms are joined, and no multiple bonds.", "caveat": "In rev-vdW-DF2's tests of this slab with Cl, CO and an adatom, a finer k-mesh than the energies' moved an energy of adsorption by up to 0.02 eV (1.3%), a wider cell (where the site was the same) by 0.02 eV (1.4%), and more held layers by 0.09 eV (6.0%), where the percentages are of those energies' mean size. The film is taken to be this form of the crystal, though it may grow in another, or be amorphous. The clean slab has no moment in rev-vdW-DF2, but r²SCAN+rVV10 has a magnetic state that is 5 meV an atom lower, which isn't used.", "series": ["Thermal ALD on γ-TiAl(110) with AlCl3 and then H2, in which the metal's precursor changes", "Thermal ALD on γ-TiAl(110) from TiF4, in which the co-reactant changes", "Thermal ALD from TiF4 and AlCl3 and then H2, in which the film or its face changes"], "conditions": "TiF4 at 10 Pa for 2 s, then AlCl3 at 100 Pa for 10 s, then H2 at 100 Pa for 10 s, each followed by 5 s in vacuum. Single AlCl3 units are in equilibrium with larger molecules, which are taken to land as such units with no barrier.", "method": {"slab": "The slab was cut from the crystal at rev-vdW-DF2's lattice (a = 2.808, c = 4.064 Å), and is 8.4 Å thick, with its lowest 57% of atoms held and Al outermost. Its indices are those of the usual four-atom cell, whose a is √2 times that one. In rev-vdW-DF2 it had the lowest surface energy, by only 1 to 3%, of 8 endings of 5 low-index faces that aren't polar, each in its smallest cell, at chemical potentials midway between those of the film's equilibria with its two neighbouring solids.", "dft": "Plane-wave PAW DFT in our DFT code. Each adsorbed fragment and each step was calculated alone on a slab about 11 to 14 Å wide. Learned potentials proposed poses and paths, and rev-vdW-DF2 gave the structures and the adsorbates' harmonic vibrations. r²SCAN+rVV10, optB88-vdW and RPBE are single points on those. optB88-vdW is close kin to rev-vdW-DF2, so their agreement shows little. RPBE has no dispersion, and can leave a molecule unbound on those structures, which acts as a false barrier to its landing, so its kinetics means little for bulky precursors. r²SCAN+rVV10 would make this slab a magnet, so for states with a moment it ran without spin, and rev-vdW-DF2's change with spin was added. ", "network": "The steps were listed by rule: the loss of each ligand, the scissions of small fragments, chosen transfers of H and of ligands, and the ways to volatile products. A step outside that list may be faster. A metal complex or silane that any of our cycles doses is taken only in the pose in which it lands, even where a step makes it on the face. Some have a form that is lower by 0.2 to about 2 eV, so such a step can be far too slow. The co-reactant by itself runs on all this cycle's steps, which depend on the precursor's ligands, so its own deposit, and whether growth counts as self-limited, can differ greatly between cycles on one face.", "rates": "Harmonic transition-state theory, on the adsorbates' own modes less a saddle's lowest, with those under 50 cm⁻¹ raised to that, and ideal gases with their full entropy. There's no tunnelling, and equivalent paths count once. Diffusion and a molecule's landing in its adsorbed state are assumed to have no barrier. An atom joins or leaves a solid, with no barrier, as a bare adatom. On a flat face a lone one usually lies well above the solid, so the last ligand may leave more easily at a real step or island. A metal atom can also do so with one of the face's O, as at a kink, and in a further run with one halogen. Either can give etching, which may or may not be real. Where DFT's layers of a compound film's own elements, or of Al or Zn, gather into islands, atoms also pass straight between those and the solids, which can speed etching as well as growth, though a step's values are a lone adatom's. Other atoms first have to leave theirs.", "simulation": "Our own mean-field rate equations, with 15 sites a nm² and nothing fitted to measurements, ran from the clean face for up to 100 cycles. Residues can go on building up for thousands, so even a growth that isn't marked as still changing may later fall, or stop. By-products never return, one with a metal, Si or B but no C or H leaves no faster than its vapour pressure in that functional allows (where it isn't also a reactant, and the calculated solids and 100 Pa of O2 can make it up; RPBE's is often many powers of ten above the others', and can give false etching), and the face keeps its structure. In a cycle, residues stay on top and block the face, and a solid that their chemical potentials favour is only noted. The precursor was also run by itself, on the steps that all its cycles on this face share, and once more with its metal's carbides, nitrides, oxides and phosphides free to grow and one atomic layer of the film within reach. Any carbon of its own can also become graphite, with no barrier, in a third such run, and in no other. In those three its own O, and its N except on a nitride, are crowded as its other fragments are. No other solid has a surface of its own, so the model can miss the growth of an oxide that ends a real window. The cycles ended sooner only where they repeated exactly, or were very slow to integrate. Any others are marked as still changing if their deposit varied by over 5% plus 0.005 atoms a nm² in the last 30, unless they swing. A swing's mean can depend on the time steps. The metal and each calculated compound of the film's two elements can grow, with no barrier to nucleation or to mixing, though a bare metal atom reaches a compound only through its pure solid, and one atomic layer of the earlier film can react in each cycle, or in the whole of a reactant's run by itself. Many windows rest on that depth. Bare foreign adatoms that are under 1e-20 a site name no solid, unless the face also holds islands of them, or bare carbon chains.", "crowding": "A fragment's binding weakens as in DFT's layers of it, or of one with the same two or more atoms other than H, and steeply beyond the densest, which a small cell can make too sharp for a large ligand. Any other, and NH3, is raised by the layer's spreading pressure times its van der Waals footprint, and if it's volatile by at most its binding. Any attraction in DFT's layers is left out, unless single atoms gather into islands. A gas with a calculated vapour pressure counts as volatile above 1e-4 Pa, a sharp switch that can itself start or stop the growth. Only this cycle's own layers lend their curves, so another cycle on this face may crowd the same fragment differently. A molecule that may lie on top of the layer takes almost no room, so one that evaporates slowly can pile up past a layer. A metal complex's saddle is raised as its reactants are, and any other by the mean of its two sides. There are no hydrogen bonds between unlike species, so NH3 and H2O are hindered too much. In 5678 of our rev-vdW-DF2 calculations of a fragment or a saddle in a layer of another, made after this rule was chosen, the mean rise was 0.52 eV, and 0.80 eV by this rule, whose mean error was 0.50 eV (77% of the rises' mean size). 40% of those layers were of O, CO, Cl or F, and 75% on pure metals. A full layer can jam, since a step's products need their whole size in it, which can give a false lack of growth. Growth can be very sensitive to those sizes: making one residue 7% smaller cut one cycle's a hundredfold, and giving fragments that differ only in H their own sizes, in place of one, moved some onsets by over 200 K, in several functionals alike. The model also assumes that H crowds only H, that bare metal atoms crowd only each other, that a co-reactant's own O, N, halogen, Si, B, Al or Zn species crowd only each other (but for O beside a halide or oxide precursor), and that all the rest crowd each other. In DFT's layers those groups do crowd each other. The assumption stands in for a real layer's defects and for reactions on top of it, so the groups' amounts can add up to more than a real face holds. One further run has a single group."}, "checks_against_measurements": ["This model missed our pass mark against published processes (70% of each outcome right, and temperatures within 50 K, better than guessing their median and 75% in order). So did an earlier version, whose cases guided its changes. It ran at its own doses, on flat faces, and is fitted to no case, but wasn't built blind to any. Growth counted, self-limited or not, at any temperature that the paper tried, unless one foreign solid stayed favoured. The figures are rev-vdW-DF2's. Its new cases are too few for a pass. Of 6 processes that grew the metal, it grew it in 3, but all of those are just old cases with one more dose. In 6 that grew an oxide or a nitride, it grew no metal, but nothing else either. For 7 precursors, its temperatures of decomposition were a mean 219 K from the published ones (42% of the absolute temperature; +162 K with its sign), or 120 K (23%; +40 K) if their carbon can become graphite, against 85 K for guessing their median. Many of the published ones are only upper bounds, and one is disputed. On the old cases, which are no test of the changes, it grew the metal in 19 of the 24 that did (RPBE in 4, and rev-vdW-DF2 in 2 if every adsorbate crowds every other), and wrongly in 3 of the 11 that didn't. It was off by 78 K (16%; +58 K) in 18 lowest reported temperatures of growth, against 47 K for guessing, and by 267 K (50%; +255 K) in 8 of decomposition, or 126 K (24%; +37 K) with graphite, against 86 K. Temperatures outside 50 to 650 °C count as those ends, and without graphite 9 of the 15 precursors didn't decompose below 650 °C. Most of the processes that grew the metal burn the ligands of Ru, Rh or Ir, and none confirms the model's growth from a chloride, or of a silicide or an aluminide.", "Against the tabulated enthalpies of 26 whole reactions of 12 precursors (halides, carbonyls and RuO₄), for each molecule of precursor, the mean absolute error was 1.57 eV (47% of the mean size) in rev-vdW-DF2, 1.59 (47%) in r²SCAN+rVV10, 1.94 (57%) in optB88-vdW and 1.76 (52%) in RPBE. Every one was too far uphill in every method, so the methods' spread doesn't show this error. VASP repeated three of them in all but RPBE, and was a further 0.05 to 0.36 eV uphill (2% to 13% of the error). In rev-vdW-DF2, 93 differences between them of over 0.3 eV (5.1 on average) were 15% off, and 95% had the right sign. So rev-vdW-DF2 missed our pass mark (0.5 eV and 15%). For 3 that burn two precursors' ligands, the mean absolute error was 5.53 eV (8.9% of the mean size) in rev-vdW-DF2, 4.46 (7.1%) in r²SCAN+rVV10, 5.67 (9.1%) in optB88-vdW and 4.88 (7.8%) in RPBE. So rev-vdW-DF2 missed our pass mark (the same).", "Against 15 barriers of small molecules on Ru, Rh, Ir and NiAl, derived from measurements (three are those of functionals that match molecular beams, one of them RPBE), the mean absolute error was 0.41 eV (46% of the mean size) in rev-vdW-DF2, 0.50 (55%) in r²SCAN+rVV10, 0.35 (39%) in optB88-vdW and 0.16 (18%) in RPBE. On average rev-vdW-DF2 put the 7 from the gas 0.56 eV (77%) too low, the 5 splittings on the surface 0.29 eV (31%) too low and the 3 recombinations 0.28 eV (22%) too high. In rev-vdW-DF2, 29 differences between them of over 0.2 eV (0.87 on average) were 58% off, and 86% had the right sign. So rev-vdW-DF2 missed our pass mark (0.2 eV and 25%, with differences under 50% off and 85% right in sign). RPBE met it. Trends between faces are barely tested. No measured case had a halogen, a precursor or a large ligand, or was on Mo or a silicide.", "Against 9 binding energies of H, O and small molecules on Ru, Rh and Ir, derived from measurements, the mean absolute error was 0.33 eV (29% of the mean size) in rev-vdW-DF2, 0.49 (43%) in r²SCAN+rVV10, 0.33 (29%) in optB88-vdW and 0.29 (25%) in RPBE. In rev-vdW-DF2, all of them were too strong. RPBE's error is mostly that of NH₃ and two alkanes, which it binds too weakly or not at all. In rev-vdW-DF2, 7 differences between them of over 0.2 eV (0.61 on average) were 25% off, and 100% had the right sign. So rev-vdW-DF2 missed our pass mark (0.2 eV and 25%, with differences under 50% off and 85% right in sign). Trends between faces are barely tested. No measured case had a halogen, a precursor or a large ligand, or was on Mo or a compound."], "this_network": {"fragments": 37, "steps": {"with a saddle": 45, "with no saddle on their lowest proposed path": 3, "with an estimated top": 1, "dropped, since a fragment of theirs falls apart by itself": 2}, "layers": 7}, "how_steps_are_given": "Each functional's list is the reaction energy and the barrier (electronic, in eV), and log10 of the rate constant per second at 200, 300 and 400 °C. All are for the bare face, and count from reactants that lie apart, so crowding changes them. A rate is the constant times each reactant's coverage, and a landing's is for one site at its dose's pressure. The bonds and the prefactor are rev-vdW-DF2's, and the prefactor goes with the electronic barrier at 300 °C. The lists of fastest steps rank only scissions, chosen transfers and desorption, and not additions or most other reverse steps, which may be faster.", "cycle": {"simulation": "rev-vdW-DF2's at 400 °C", "outcome": "etching; a dose converts or removes nearly all of the main solid within reach, so the amounts may depend on that assumed depth", "route": "A closed route for one unit of film, which doesn't run at any useful rate. It's pieced together from the commonest steps in any of that simulation's cycles, with a preference for taking up a co-reactant and for ordinary by-products.", "net": {"reaction": "5/2 [AlCl3]2(g) + TiF4(g) + 7/2 H2(g) → TiAl(s) + 4 AlCl2F(g) + 7 HCl(g)", "electronic energy, and free energy at 200, 300 and 400 °C with each gas at 1 bar, in eV": {"rev-vdW-DF2": [10.06, 6.82, 6.18, 5.54], "r²SCAN+rVV10": [10.81, 7.57, 6.93, 6.29], "optB88-vdW": [10.61, 7.37, 6.73, 6.09], "RPBE": [9.2, 5.96, 5.32, 4.68]}, "agreement": "The functionals agree on the sign at 300 °C, where they differ by up to 1.61 eV, or 26% of its mean size.", "by_other_methods": {"about": "Enthalpy at 298 K, partly from measurement. The gases and the solid's free atoms are in each method, in Gaussians, with rev-vdW-DF2's vibrations. The atoms condense by their elements' measured enthalpies of sublimation (CRC Handbook, 2000), and a compound forms from its elements in rev-vdW-DF2. It has no spin–orbit coupling, whose lowering of a heavy atom would put deposition further downhill. No rate or simulation uses it. Against the tabulated enthalpies of 12 reductions of gaseous halides and oxides by H₂, the mean absolute error was 0.46 eV (20% of the mean size) in ωB97M-V, 0.55 (23%) in ωB97M(2) and 0.35 (15%) in CCSD(T). So ωB97M-V missed our pass mark (0.5 eV and 15%). On the 26 reactions by which the slabs' methods were checked, the mean absolute error was 0.72 eV (21% of the mean size) in ωB97M-V, 0.85 (25%) in ωB97M(2) and 0.32 (9.4%) in CCSD(T). On the 3 that burn ligands, the mean absolute error was 1.68 eV (2.7% of the mean size) in ωB97M-V, 1.68 (2.7%) in ωB97M(2) and 0.32 (2.1%) in CCSD(T) (on the 1 that gave a value). No scored case had Rh or Ir.", "enthalpy_at_25_°C_eV": {"CCSD(T)": 9.59, "ωB97M-V": 9.59, "ωB97M(2)": 9.73}}}, "doses": [{"dose": "TiF4", "sum": "TiF4(g) → TiF4*", "steps": [{"step": "TiF4(g) → TiF4*", "rev-vdW-DF2": [-2.5, 0.0, 3.9, 3.8, 3.8], "r²SCAN+rVV10": [-2.9, 0.0, 3.9, 3.8, 3.8], "optB88-vdW": [-2.66, 0.0, 3.9, 3.8, 3.8], "RPBE": [-1.49, 0.0, 3.9, 3.8, 3.8]}]}, {"dose": "AlCl3", "sum": "5/2 [AlCl3]2(g) + TiF4* → TiAl(s) + 4 AlCl2F(g) + 7 Cl*", "steps": [{"step": "[AlCl3]2(g) → 2 AlCl3*", "times": "5/2", "rev-vdW-DF2": [-2.74, 0.0, 4.6, 3.9, 2.5], "r²SCAN+rVV10": [-2.81, 0.0, 4.7, 4.5, 3.7], "optB88-vdW": [-2.7, 0.0, 4.7, 4.1, 2.8], "RPBE": [-1.53, 0.0, 2.6, 1.1, 0.0]}, {"step": "AlCl3* → AlCl2* + Cl*", "times": "5", "rev-vdW-DF2": [0.16, 0.22, 10.5, 10.9, 11.2], "r²SCAN+rVV10": [0.22, 0.28, 9.9, 10.4, 10.8], "optB88-vdW": [0.18, 0.23, 10.3, 10.8, 11.1], "RPBE": [0.14, 0.25, 10.2, 10.6, 11.0], "bonds_at_the_saddle": "Al–Cl 3.12 Å", "log10_prefactor": 12.8}, {"step": "TiF4* + AlCl2* → AlCl2F* + TiF3*", "rev-vdW-DF2": [0.47, 0.55, 7.0, 8.0, 8.7], "r²SCAN+rVV10": [0.52, 0.57, 6.7, 7.8, 8.5], "optB88-vdW": [0.46, 0.53, 7.1, 8.1, 8.8], "RPBE": [0.41, 0.59, 6.5, 7.6, 8.4], "bonds_at_the_saddle": "Ti–F 2.64 Å, F–Al 2.02 Å", "log10_prefactor": 12.8}, {"step": "TiF3* → TiF2* + F*", "rev-vdW-DF2": [0.47, 0.72, 5.5, 6.9, 7.8], "r²SCAN+rVV10": [0.57, 0.88, 3.8, 5.5, 6.6], "optB88-vdW": [0.47, 0.72, 5.6, 6.9, 7.8], "RPBE": [0.46, 0.64, 6.4, 7.6, 8.4], "bonds_at_the_saddle": "Ti–F 3.17 Å", "log10_prefactor": 13.2}, {"step": "AlCl2* → AlCl* + Cl*", "rev-vdW-DF2": [0.24, 0.32, 9.2, 9.8, 10.2], "r²SCAN+rVV10": [0.27, 0.36, 8.8, 9.5, 10.0], "optB88-vdW": [0.24, 0.3, 9.4, 10.0, 10.4], "RPBE": [0.21, 0.3, 9.4, 10.0, 10.4], "bonds_at_the_saddle": "Al–Cl 3.42 Å", "log10_prefactor": 12.6}, {"step": "TiF2* → TiF* + F*", "rev-vdW-DF2": [0.84, 1.14, 0.9, 3.1, 4.5], "r²SCAN+rVV10": [0.99, 1.35, -1.3, 1.3, 3.0], "optB88-vdW": [0.85, 1.13, 1.1, 3.2, 4.6], "RPBE": [0.74, 1.11, 1.3, 3.4, 4.8], "bonds_at_the_saddle": "Ti–F 3.13 Å", "log10_prefactor": 13.1}, {"step": "AlCl* → Al* + Cl*", "rev-vdW-DF2": [0.84, 0.93, 2.5, 4.2, 5.4], "r²SCAN+rVV10": [1.01, 1.11, 0.6, 2.6, 4.1], "optB88-vdW": [0.84, 0.92, 2.6, 4.3, 5.5], "RPBE": [0.95, 1.04, 1.4, 3.3, 4.6], "bonds_at_the_saddle": "Al–Cl 3.69 Å", "log10_prefactor": 12.4}, {"step": "TiF* → Ti* + F*", "rev-vdW-DF2": [0.75, 1.03, 1.3, 3.2, 4.5], "r²SCAN+rVV10": [0.87, 1.2, -0.5, 1.7, 3.3], "optB88-vdW": [0.73, 1.01, 1.6, 3.4, 4.7], "RPBE": [0.93, 1.14, 0.2, 2.3, 3.7], "bonds_at_the_saddle": "Ti–F 3.19 Å", "log10_prefactor": 12.3}, {"step": "AlCl2* + F* → AlCl2F*", "times": "3", "rev-vdW-DF2": [-0.39, 0.21, 10.5, 10.8, 11.1], "r²SCAN+rVV10": [-0.49, 0.23, 10.2, 10.6, 10.9], "optB88-vdW": [-0.41, 0.2, 10.6, 10.9, 11.2], "RPBE": [-0.39, 0.16, 10.9, 11.3, 11.5], "bonds_at_the_saddle": "Al–F 3.13 Å", "log10_prefactor": 12.7}, {"step": "AlCl2F* → AlCl2F(g)", "times": "4", "rev-vdW-DF2": [2.12, 2.12, -4.7, -1.0, 1.7], "r²SCAN+rVV10": [2.32, 2.32, -6.8, -2.7, 0.2], "optB88-vdW": [2.12, 2.12, -4.7, -1.0, 1.7], "RPBE": [1.4, 1.4, 3.0, 5.4, 7.1], "log10_prefactor": 17.7}, {"step": "Ti* → Ti(s)", "reaction_energy_eV": {"rev-vdW-DF2": -0.58, "r²SCAN+rVV10": -0.61, "optB88-vdW": -0.57, "RPBE": -0.46}}, {"step": "Ti(s) + Al* → TiAl(s)", "reaction_energy_eV": {"rev-vdW-DF2": -1.06, "r²SCAN+rVV10": -1.22, "optB88-vdW": -1.03, "RPBE": -1.1}}]}, {"dose": "H2", "sum": "7/2 H2(g) + 7 Cl* → 7 HCl(g)", "steps": [{"step": "H2(g) → H2*", "times": "7/2", "rev-vdW-DF2": [-0.05, 0.0, 5.8, 5.7, 5.7], "r²SCAN+rVV10": [-0.04, 0.0, 5.8, 5.7, 5.7], "optB88-vdW": [-0.06, 0.0, 5.8, 5.7, 5.7], "RPBE": [0.0, 0.0, 5.8, 5.7, 5.7]}, {"step": "H2* → 2 H*", "times": "7/2", "rev-vdW-DF2": [-1.09, 0.55, 4.8, 5.8, 6.5], "r²SCAN+rVV10": [-1.23, 0.55, 4.8, 5.8, 6.5], "optB88-vdW": [-1.04, 0.57, 4.6, 5.6, 6.3], "RPBE": [-0.81, 0.66, 3.6, 4.8, 5.6], "bonds_at_the_saddle": "H–H 0.78 Å", "log10_prefactor": 10.6}, {"step": "Cl* + H* → HCl*", "times": "7", "rev-vdW-DF2": [1.65, 1.72, -4.4, -1.3, 0.9], "r²SCAN+rVV10": [1.74, 1.82, -5.5, -2.2, 0.2], "optB88-vdW": [1.68, 1.77, -5.0, -1.7, 0.5], "RPBE": [1.41, 1.58, -3.0, -0.1, 1.9], "bonds_at_the_saddle": "Cl–H 1.45 Å", "log10_prefactor": 13.8}, {"step": "HCl* → HCl(g)", "times": "7", "rev-vdW-DF2": [0.25, 0.25, 11.6, 11.9, 12.1], "r²SCAN+rVV10": [0.24, 0.24, 11.6, 12.0, 12.2], "optB88-vdW": [0.27, 0.27, 11.3, 11.7, 11.9], "RPBE": [0.03, 0.03, 13.0, 13.1, 13.1], "log10_prefactor": 14.1}]}]}, "competing_reactions": {"fastest_steps_of_each_reactant_and_ligand": {"TiF4*": [{"step": "TiF4* + Al* → TiF3* + AlF*", "note": "Its top is the highest of several saddles.", "rev-vdW-DF2": [0.04, 0.4, 8.6, 9.4, 9.9], "r²SCAN+rVV10": [0.05, 0.48, 7.8, 8.7, 9.3], "optB88-vdW": [0.06, 0.42, 8.4, 9.2, 9.7], "RPBE": [-0.15, 0.49, 7.6, 8.5, 9.2], "bonds_at_the_saddle": "Ti–F 1.97 Å, F–Al 2.32 Å", "log10_prefactor": 12.9}, {"step": "TiF4* + AlCl2* → AlCl2F* + TiF3*", "values": "as above"}, {"step": "TiF4* + AlCl3* → AlCl3F* + TiF3*", "rev-vdW-DF2": [0.82, 0.86, 3.6, 5.2, 6.3], "r²SCAN+rVV10": [0.9, 0.92, 3.0, 4.7, 5.9], "optB88-vdW": [0.83, 0.87, 3.5, 5.1, 6.3], "RPBE": [0.82, 0.97, 2.5, 4.3, 5.5], "bonds_at_the_saddle": "Ti–F 2.91 Å, F–Al 2.06 Å", "log10_prefactor": 12.8}, {"step": "TiF4* → TiF4(g)", "rev-vdW-DF2": [2.5, 2.5, -8.3, -3.8, -0.7], "r²SCAN+rVV10": [2.9, 2.9, -12.5, -7.2, -3.6], "optB88-vdW": [2.66, 2.66, -9.9, -5.1, -1.8], "RPBE": [1.49, 1.49, 2.5, 5.1, 6.9], "log10_prefactor": 18.2}], "AlCl3*": [{"step": "AlCl3* → AlCl2* + Cl*", "values": "as above"}, {"step": "TiF4* + AlCl3* → AlCl3F* + TiF3*", "values": "as above"}, {"step": "AlCl3* → AlCl3(g)", "rev-vdW-DF2": [2.0, 2.0, -4.1, -0.6, 1.9], "r²SCAN+rVV10": [2.12, 2.12, -5.4, -1.6, 1.0], "optB88-vdW": [2.0, 2.0, -4.1, -0.5, 1.9], "RPBE": [1.22, 1.22, 4.2, 6.3, 7.7], "log10_prefactor": 17.0}], "H2*": [{"step": "H2* → H2(g)", "rev-vdW-DF2": [0.05, 0.05, 11.7, 11.6, 11.5], "r²SCAN+rVV10": [0.04, 0.04, 11.8, 11.7, 11.6], "optB88-vdW": [0.06, 0.06, 11.6, 11.5, 11.5], "RPBE": [0.0, 0.0, 12.2, 12.0, 11.9], "log10_prefactor": 12.0}, {"step": "H2* → 2 H*", "values": "as above"}, {"step": "H2* + F* → HF* + H*", "note": "Its top isn't a converged saddle, but is held where a learned potential's was.", "rev-vdW-DF2": [0.68, 1.21, -1.8, 0.5, 2.0], "r²SCAN+rVV10": [0.63, 1.18, -1.5, 0.7, 2.3], "optB88-vdW": [0.81, 1.33, -3.1, -0.6, 1.2], "RPBE": [0.63, 1.22, -1.9, 0.4, 2.0], "log10_prefactor": 11.1}]}, "the_precursor_alone": {"about": "One dose and purge of the precursor on the clean face at 400 °C, in rev-vdW-DF2's simulation.", "gases_given_off_less_taken_up_per_nm2": {"TiF3(g)": 20, "TiF4(g)": -16, "AlF(g)": 2.4, "AlF3(g)": 0.27}, "left_on_each_nm2": {"Al*": 0.27, "F*": 0.17, "TiF4*": 0.12, "AlF*": 0.091}, "one_of_its_routes": "1/4 TiAl(s) + TiF4(g) → 5/4 TiF3(g) + 1/4 AlF(g)", "steps": [{"step": "TiF4(g) → TiF4*", "values": "as above"}, {"step": "TiF4* → TiF3* + F*", "rev-vdW-DF2": [0.86, 1.06, 2.3, 4.3, 5.7], "r²SCAN+rVV10": [1.01, 1.24, 0.4, 2.7, 4.3], "optB88-vdW": [0.87, 1.08, 2.2, 4.2, 5.6], "RPBE": [0.8, 1.0, 3.0, 4.8, 6.1], "bonds_at_the_saddle": "Ti–F 3.14 Å", "log10_prefactor": 13.6}, {"step": "TiF3* → TiF3(g)", "times": "5/4", "rev-vdW-DF2": [2.68, 2.68, -9.5, -4.7, -1.4], "r²SCAN+rVV10": [2.85, 2.85, -11.4, -6.3, -2.7], "optB88-vdW": [2.74, 2.74, -10.2, -5.3, -1.8], "RPBE": [1.83, 1.83, -0.5, 2.7, 5.0], "log10_prefactor": 18.8}, {"step": "TiAl(s) → Ti(s) + Al*", "times": "1/4", "reaction_energy_eV": {"rev-vdW-DF2": 1.06, "r²SCAN+rVV10": 1.22, "optB88-vdW": 1.03, "RPBE": 1.1}}, {"step": "Ti(s) → Ti*", "times": "1/4", "reaction_energy_eV": {"rev-vdW-DF2": 0.58, "r²SCAN+rVV10": 0.61, "optB88-vdW": 0.57, "RPBE": 0.46}}, {"step": "Al* + F* → AlF*", "times": "1/4", "rev-vdW-DF2": [-0.82, 0.07, 11.9, 12.0, 12.1], "r²SCAN+rVV10": [-0.96, 0.08, 11.7, 11.9, 12.0], "optB88-vdW": [-0.81, 0.05, 12.0, 12.2, 12.2], "RPBE": [-0.95, 0.0, 13.0, 13.1, 13.0], "bonds_at_the_saddle": "Al–F 2.91 Å", "log10_prefactor": 12.6}, {"step": "AlF* → AlF(g)", "times": "1/4", "rev-vdW-DF2": [2.1, 2.1, -6.1, -2.4, 0.2], "r²SCAN+rVV10": [2.62, 2.62, -11.6, -6.9, -3.7], "optB88-vdW": [2.02, 2.02, -5.3, -1.7, 0.8], "RPBE": [1.89, 1.89, -3.8, -0.5, 1.8], "log10_prefactor": 16.1}, {"step": "Ti* + F* → TiF*", "times": "1/4", "rev-vdW-DF2": [-0.75, 0.28, 9.9, 10.5, 10.8], "r²SCAN+rVV10": [-0.87, 0.33, 9.4, 10.0, 10.4], "optB88-vdW": [-0.73, 0.27, 10.0, 10.5, 10.9], "RPBE": [-0.93, 0.2, 10.7, 11.1, 11.4], "bonds_at_the_saddle": "Ti–F 3.19 Å", "log10_prefactor": 12.9}, {"step": "TiF* + F* → TiF2*", "times": "1/4", "rev-vdW-DF2": [-0.84, 0.3, 8.8, 9.4, 9.8], "r²SCAN+rVV10": [-0.99, 0.36, 8.2, 8.9, 9.3], "optB88-vdW": [-0.85, 0.28, 9.1, 9.6, 9.9], "RPBE": [-0.74, 0.37, 8.1, 8.8, 9.3], "bonds_at_the_saddle": "Ti–F 3.13 Å", "log10_prefactor": 12.0}, {"step": "TiF2* + F* → TiF3*", "times": "1/4", "rev-vdW-DF2": [-0.47, 0.26, 10.1, 10.6, 10.9], "r²SCAN+rVV10": [-0.57, 0.32, 9.4, 10.0, 10.4], "optB88-vdW": [-0.47, 0.25, 10.2, 10.6, 11.0], "RPBE": [-0.46, 0.18, 10.9, 11.2, 11.5], "bonds_at_the_saddle": "Ti–F 3.17 Å", "log10_prefactor": 12.8}]}, "by_thermodynamics": {"about": "Each reactant's most favourable overall reaction by itself or with the film, whatever its rate, among the calculated solids and this network's gases, by rev-vdW-DF2's free energy at 300 °C.", "TiF4": {"reaction": "5/2 TiAl(s) + TiF4(g) → 7/6 Ti3Al(s) + 4/3 AlF3(s)", "electronic energy, and free energy at 200, 300 and 400 °C with each gas at 1 bar, in eV": {"rev-vdW-DF2": [-2.31, -1.17, -0.95, -0.74], "r²SCAN+rVV10": [-2.84, -1.7, -1.48, -1.27], "optB88-vdW": [-2.74, -1.61, -1.39, -1.17], "RPBE": [-0.8, 0.34, 0.56, 0.78]}, "agreement": "The functionals disagree on the sign at 300 °C, where they differ by up to 2.04 eV, or 186% of its mean size."}, "AlCl3": {"reaction": "4 TiAl(s) + AlCl3(g) → 5/2 TiAl2(s) + 3/2 TiCl2(s)", "electronic energy, and free energy at 200, 300 and 400 °C with each gas at 1 bar, in eV": {"rev-vdW-DF2": [-2.17, -0.99, -0.77, -0.54], "r²SCAN+rVV10": [-2.38, -1.2, -0.97, -0.75], "optB88-vdW": [-2.23, -1.05, -0.82, -0.59], "RPBE": [-0.63, 0.55, 0.78, 1.0]}, "agreement": "The functionals disagree on the sign at 300 °C, where they differ by up to 1.75 eV, or 210% of its mean size."}, "H2": {"reaction": "2 TiAl(s) + H2(g) → TiAl2(s) + TiH2(s)", "electronic energy, and free energy at 200, 300 and 400 °C with each gas at 1 bar, in eV": {"rev-vdW-DF2": [-1.23, -0.45, -0.31, -0.16], "r²SCAN+rVV10": [-1.34, -0.57, -0.42, -0.27], "optB88-vdW": [-1.23, -0.45, -0.31, -0.16], "RPBE": [-0.86, -0.08, 0.07, 0.22]}, "agreement": "The functionals disagree on the sign at 300 °C, where they differ by up to 0.49 eV, or 177% of its mean size."}}, "decomposition_in_the_gas": {"method": "Single points in Gaussian bases in our DFT code, on PBE0-D3(BJ) structures, for the single steps that a search with the learned potential OrbMol-v2 found likeliest. Saddles have transition-state theory's rates, and bonds that break without one a ceiling, from rejoining at every collision. The rates are for 10 Pa of the vapour in 100 Pa of N2, and are forward ones alone, so less is lost where the products rejoin. Surfaces, chains and routes of several steps aren't counted, and can be far faster. Against 5 measured rates of silanes' and aluminium alkyls' eliminations at high pressure, the rates were off by a mean factor of 18.1 in ωB97M-V, 19.8 in PBE0-D3(BJ) and 86.0 in r²SCAN-D4. As free-energy barriers, in ωB97M-V, 8 differences between them of over 0.2 eV (0.68 on average) were 29% off, and 100% had the right sign. So ωB97M-V missed our pass mark (tenfold, with differences under 50% off and 85% right in sign). No transition metal's rate was checked, nor the slowing at low pressure. These rates aren't in the simulation.", "TiF4": {"fastest_at_400_°C": "TiF4 → TiF3 + F", "log10 of a ceiling on the calculated channels' forward rate per second at 200, 300 and 400 °C": {"ωB97M-V": [-42.3, -32.2, -25.2], "PBE0-D3(BJ)": [-42.5, -32.3, -25.3], "r²SCAN-D4": [-46.8, -35.9, -28.3], "ωB97M(2)": [-43.5, -33.2, -26.0], "CCSD(T)": [-43.4, -33.1, -26.0]}}, "AlCl3": {"fastest_at_400_°C": "AlCl3 → AlCl2 + Cl", "log10 of a ceiling on the calculated channels' forward rate per second at 200, 300 and 400 °C": {"ωB97M-V": [-40.4, -30.4, -24.0], "PBE0-D3(BJ)": [-38.6, -28.8, -22.6], "r²SCAN-D4": [-38.8, -29.1, -22.9], "ωB97M(2)": [-39.3, -29.6, -23.4], "CCSD(T)": [-39.3, -29.6, -23.4]}, "notes_on_the_results": {"doubts": ["The splitting of Al2Cl6 isn't counted as decomposition. In ωB97M-V, 0.134% of the formula units in 10 Pa are single AlCl3 at 100 °C, and 99.8% at 400 °C. The total lacks their reactions with each other, and the oligomers' own channels."]}}, "H2": {"fastest_at_400_°C": "H2 → 2 H", "log10 of a ceiling on the calculated channels' forward rate per second at 200, 300 and 400 °C": {"ωB97M-V": [-39.8, -31.6, -25.8], "PBE0-D3(BJ)": [-38.0, -30.1, -24.5], "r²SCAN-D4": [-39.4, -31.3, -25.6], "ωB97M(2)": [-39.8, -31.6, -25.8], "CCSD(T)": [-40.2, -31.9, -26.1]}}}}, "simulated_growth": {"about": "Simulated every 25 °C. Growth is the metal's atoms a nm² in the last cycle, and counts from 0.15. It's unlimited, as in chemical vapour deposition, if it's over 30 or if a dose of the precursor by itself still deposits over a quarter as much after 200 to 1,900 s of it, on the shared steps, which lack any traps or routes that this cycle's add. That deposit may then still be changing, by tenfold or more. What one reactant deposits otherwise is named at about that share, and etching is a net loss of the metal. Such rates assume an endless supply of gas. Self-limited growth needn't be saturated, since the cycle may clear the residues that stop a reactant by itself. A window is where growth is self-limited, the metal's share of the deposit is within 9 at.% of the film's, the precursor doesn't go on depositing with its residues, and no foreign solid is named. One is named only if it's favoured at the end of every dose (in unlimited growth, of the precursor's), among the elements and the incomplete set of compounds, nearly all binary, that were calculated. The face also has to hold over one atom a nm² of each of its foreign elements, even if only in whole ligands, so a solid may be favoured within a window too. Of several, the one that gains most for each of its atoms is named, though another may be more stable. All four functionals put every checked deposition from a halide, a carbonyl or RuO4 too far uphill, by about half of its enthalpy's mean size, so a lack of growth, or etching, may be false even where they agree.", "doubt": "AlCl2F or AlClF2 or AlF or AlF3 or TiF3 leaves as fast as its vapour pressure in the model allows at 125 and 275 to 450 °C in rev-vdW-DF2; 200 and 350 to 625 °C in r²SCAN+rVV10; 150 to 200 and 300 to 475 °C in optB88-vdW; 75 °C in RPBE. That rate is an upper bound, and the pressure can be several powers of ten off, so any etching, onset or end of growth there is unsure. In rev-vdW-DF2 at 325 to 400 °C a dose converts or removes nearly all of the main solid in the one layer within reach, so with a deeper reach it might go on. Near or below the simulated amounts of Cl*, DFT's layers rebuild the face or react, so their saturation is unsure, and a real face may go on reacting.", "rev-vdW-DF2": {"outcomes": {"50 to 125 °C": "no growth of TiAl, with solid TiCl2 favoured", "150 to 175 °C": "no growth of TiAl", "200 to 300 °C": "etching", "325 to 650 °C": "etching; a dose converts or removes nearly all of the main solid within reach, so the amounts may depend on that assumed depth"}, "°C": [100, 150, 200, 250, 300, 350, 400], "Ti in a cycle": [0, -0.02, -0.16, -0.46, -7.5, -7.5], "Al in a cycle": [0, -0.02, -0.16, -0.46, -7.5, -7.5], "Ti from the precursor alone": [0, 0, 0, -0.0072, -0.14, "etches all within reach", "etches all within reach"], "at_175_°C_where_the_cycles_give_no_growth": {"left_on_each_nm2": {"H*": 4.6, "TiF4*": 2.9, "TiCl4*": 0.64}}}, "r²SCAN+rVV10": {"outcomes": {"50 to 150 °C": "no growth of TiAl, with solid Ti7Cl16 favoured", "175 °C": "no growth of TiAl, with solid AlF3 favoured", "200 to 275 °C": "no growth of TiAl", "300 to 325 °C": "etching", "350 to 375 °C": "no growth of TiAl", "400 to 650 °C": "etching; a dose converts or removes nearly all of the main solid within reach, so the amounts may depend on that assumed depth"}, "°C": [100, 150, 200, 250, 300, 350, 400], "Ti in a cycle": [0, -0.011, -0.029, -0.087, -0.23, -0.15], "Al in a cycle": [0, 0.012, -0.029, -0.087, -0.23, -0.15], "Ti from the precursor alone": [0, 0, 0, 0, -0.0075, 0]}, "optB88-vdW": {"outcomes": {"50 to 75 °C": "no growth of TiAl, with solid TiCl2 favoured", "100 to 150 °C": "no growth of TiAl, with solid AlF3 favoured", "175 °C": "etching, with solid AlF3 favoured", "200 to 275 °C": "etching", "300 to 650 °C": "etching; a dose converts or removes nearly all of the main solid within reach, so the amounts may depend on that assumed depth"}, "°C": [100, 150, 200, 250, 300, 350, 400], "Ti in a cycle": [0, -0.05, -0.33, -0.61, -6.7, -7.5, -7.5], "Al in a cycle": [0, -0.05, -0.33, -0.61, -6.7, -7.5, -7.5], "Ti from the precursor alone": [0, 0, 0, -0.05, 0, "etches all within reach", "etches all within reach"], "at_150_°C_where_the_cycles_give_no_growth": {"left_on_each_nm2": {"H*": 4.4, "TiF4*": 3.6, "AlCl2*": 2.8, "Cl*": 1.1}}}, "RPBE": {"outcomes": {"50 to 175 °C": "no growth of TiAl", "200 to 225 °C": "etching", "250 to 650 °C": "etching; a dose converts or removes nearly all of the main solid within reach, so the amounts may depend on that assumed depth"}, "°C": [100, 150, 200, 250, 300, 350, 400], "Ti in a cycle": [-0.01, -0.023, -0.21, -1.9, -7.5, -7.5, -7.5], "Al in a cycle": [-0.01, -0.023, -0.21, -1.9, -7.5, -7.5, -7.5], "Ti from the precursor alone": [0, -0.0083, -0.052, "etches all within reach", "etches all within reach", "etches all within reach", "etches all within reach"], "at_175_°C_where_the_cycles_give_no_growth": {"left_on_each_nm2": {"AlCl*": 1.0, "Al*": 0.44, "H*": 0.14}}}, "rev-vdW-DF2, if every adsorbate crowds every other": {"50 °C": "no growth of TiAl, with solid AlF3 favoured", "75 to 250 °C": "no growth of TiAl", "275 to 300 °C": "etching", "325 to 650 °C": "etching; a dose converts or removes nearly all of the main solid within reach, so the amounts may depend on that assumed depth"}, "rev-vdW-DF2, if a metal atom can join or leave the film with one halogen, as at a kink": {"50 to 125 °C": "no growth of TiAl, with solid AlF3 favoured", "150 to 175 °C": "no growth of TiAl", "200 to 250 °C": "etching", "275 to 650 °C": "etching; a dose converts or removes nearly all of the main solid within reach, so the amounts may depend on that assumed depth"}}, "one_simulated_cycle": {"about": "Cycle 3 of rev-vdW-DF2's simulation at 400 °C, on each nm². Only the largest amounts are given.", "doses": [{"dose": "TiF4", "gases_given_off_less_taken_up": {"TiF3(g)": 19, "TiF4(g)": -16, "AlF(g)": 1.9, "AlClF2(g)": 1.0, "AlF3(g)": 0.24, "AlCl(g)": 0.035, "AlCl2F(g)": 0.022}, "left_after_its_purge": {"TiCl2*": 0.4, "Al*": 0.16, "F*": 0.15, "TiF4*": 0.15, "AlCl*": 0.072}, "change_in_solids": {"TiAl(s)": -4.3, "TiAl2(s)": 0.31, "Al3Ti(s)": 0.048}}, {"dose": "AlCl3", "gases_given_off_less_taken_up": {"AlCl(g)": 18, "AlCl3(g)": -14, "TiCl4(g)": 4.2, "AlCl2F(g)": 0.83, "[AlCl3]2(g)": -0.16, "AlHCl2(g)": 0.0083}, "left_after_its_purge": {"Cl*": 8.8}, "change_in_solids": {"TiAl(s)": -3.2, "TiAl2(s)": -0.31, "Al3Ti(s)": -0.048}}, {"dose": "H2", "gases_given_off_less_taken_up": {"HCl(g)": 6.7, "H2(g)": -3.4}, "left_after_its_purge": {"Cl*": 2.1}, "change_in_solids": {}}]}, "simulated_window_up_to_400_°C": {"rev-vdW-DF2": "none", "r²SCAN+rVV10": "none", "optB88-vdW": "none", "RPBE": "none", "agreement": "No functional has one.", "rev-vdW-DF2, if every adsorbate crowds every other": "none", "rev-vdW-DF2, if a metal atom can join or leave the film with one halogen, as at a kink": "none"}}